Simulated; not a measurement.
{"material": "Rh(001) on Bi₂O₃(−101) (bismite structure)", "family": "metal films on oxides and halides", "design": {"metal": "Rh(001)", "substrate": "Bi2O3(-101)"}, "interface": "Rh(001) on Bi₂O₃(−101) (bismite structure)", "metal_structure": "fcc", "model": "A clean film on a clean face, at 0 K. It is strained to a common cell with at least six of its atoms to a layer, and never to a smaller one or a multiple of that, even where the two lattices match, so it usually meets the face at many different sites. The work of adhesion is the work to part them, or twice the metal's surface energy if that is less. The contact angle follows from it by the Young–Dupré equation.", "method": "r²SCAN+rVV10 with PAW at 450 eV, in the DFT code. The learned potential PET-MAD searched for the face's reconstruction and the film's placing, and DFT relaxed the lowest that it found, with the ceramic's lower half held and the film's outer layers rigid. There is no dipole correction. Each material's crystal and surface energy, and an insulator's band edges, were calculated once beforehand, and aren't among this design's timed runs.", "check_against_measurements": {"summary": "The work of adhesion was compared with published wetting, mostly read at second hand (Harding 1970, Ogino 1973, Li 1992, Gladkikh 2015, and others). Nearly all is of liquid drops, whose works were divided by 0.78, the median ratio of the liquids' measured tensions to the calculated surface energies. On 46 pairs, changes were 0.73 J/m² off, against 0.84 for predicting none, but changes of substrate alone were no better than predicting none, and Fe, Co and Ni on silica came out about 1 J/m² too low. So the least change is supported only for a change of metal. A single contact angle, fitted to all pairs, does better, at 0.60. Pairs that reacted in the laboratory were left out, though some are allowed here, such as Ti on MgO. The angle was not scored, and the height and the barrier are unchecked. Three pairs that were found later, on Y₂O₃ and BaTiO₃, were missed by 0.4 to 0.6 J/m², and leave those figures nearly as they are. Only 16 of the listed crystals were compared, so the rest are unchecked, as are films of Sb, Bi and compounds.", "properties": {"work of adhesion": {"bar": "missed, with an error in a change of 0.73 J/m² where at most 0.45 was allowed, and 73% of signs right where 80% were needed", "least_change_taken_as_resolved": "0.8 J/m²"}}, "failed": {"a work of adhesion's change between two substrates": "an error in a change of 0.68 J/m², against a bar of 0.45 and 0.60 for predicting no change"}}, "known_limit": "The work to part is the strained film's, while the metal's surface energy is the unstrained one. The contact angle, the cap on the work of adhesion and any interface energy therefore mix the two, and may be biased where the strain changes the film's area by over 5%, as it does in this cell. The size of that bias wasn't calculated.", "warnings": ["There is no spin–orbit coupling, which weakens the bonds of metallic bismuth, and lowers the conduction edge of a compound of lead or bismuth."], "work_of_adhesion_J_per_m2": 1.49, "work_to_part_J_per_m2": 1.49, "work_to_part_before_sides_relax_J_per_m2": 2.26, "work_to_part_by_PET_MAD_J_per_m2": 0.95, "given_back_as_sides_relax_J_per_m2": {"film": 0.08, "ceramic": 0.69}, "contact_angle_degrees": 121, "metal_surface_energy_J_per_m2": 3.08, "ceramic_surface_energy_mean_of_both_faces_J_per_m2": 0.58, "first_layer_above_highest_ceramic_atom_angstrom": 1.98, "first_layer_to_nearest_ceramic_atom": {"Rh–O": {"least_angstrom": 1.99, "mean_angstrom": 2.88, "film_atoms": 8, "film_atoms_near_the_least": 3, "near_means_within_angstrom": 0.35}, "Rh–Bi": {"least_angstrom": 2.64, "mean_angstrom": 2.98, "film_atoms": 8, "film_atoms_near_the_least": 3, "near_means_within_angstrom": 0.35}}, "in_the_top_angstrom_of_a_cell_of_the_bare_face": "4 Bi and 5 O", "area_angstrom2": 60.5, "film_principal_strains": [0.0662, -0.0112], "angle_as_laid_between_film_shortest_in_plane_bond_and_face_shortest_repeat_degrees": 47.2, "k_mesh": [4, 3, 1], "electron_barrier_with_HSE06_edges_eV": 1.65, "ceramic_HSE06_gap_on_its_mesh_eV": 3.32, "barrier_range_over_the_middle_atoms_eV": 0.74, "barrier_definition": "The bulk's HSE06 conduction edge, lined up on the electrostatic potential at the slab's middle atoms, less the slab's r²SCAN+rVV10 Fermi level. The range is the span of those atoms' line-ups. That span is between single sites of a thin, relaxed slab, and isn't the mean's error. In 173 test designs the innermost atoms alone moved the mean by at most about 0.25 eV.", "bulk_HSE06_and_r2SCAN_edges_seconds_on_16_CPUs": 382, "crystals": ["Bi₂O₃ is indexed in P21/c, with a = 5.855 Å, b = 8.078 Å, c = 7.450 Å, β = 112.7°, as DFT relaxed it. It started from the Crystallography Open Database's entry 1526458, which PET-MAD relaxed first."], "structure_relaxed_by_PET_MAD": {"cell_angstrom": [[7.492, 0.0, 0.0], [0.0, 8.078, 0.0], [0.0, 0.0, 27.784]], "elements": ["O", "O", "Bi", "Bi", "O", "O", "Bi", "Bi", "O", "O", "O", "O", "Bi", "Bi", "O", "O", "Bi", "Bi", "O", "O", "O", "O", "Bi", "Bi", "O", "O", "Bi", "Bi", "O", "O", "O", "O", "Bi", "Bi", "O", "O", "Bi", "Bi", "O", "O", "Rh", "Rh", "Rh", "Rh", "Rh", "Rh", "Rh", "Rh", "Rh", "Rh", "Rh", "Rh", "Rh", "Rh", "Rh", "Rh", "Rh", "Rh", "Rh", "Rh", "Rh", "Rh", "Rh", "Rh", "Rh", "Rh", "Rh", "Rh", "Rh", "Rh", "Rh", "Rh"], "positions_angstrom": [[3.703, 2.321, 5.659], [6.666, 3.661, 6.012], [1.277, 2.805, 5.5], [4.377, 0.269, 5.749], [2.112, 4.674, 5.866], [6.638, 0.761, 6.08], [4.543, 4.333, 5.652], [0.209, 6.964, 5.895], [2.162, 7.916, 6.366], [5.519, 6.319, 6.51], [1.11, 2.402, 7.571], [4.345, 0.461, 7.842], [6.369, 2.328, 7.797], [1.833, 4.733, 8.411], [0.348, 6.73, 7.961], [4.498, 4.21, 7.813], [2.276, 0.233, 8.463], [5.592, 5.94, 8.602], [7.208, 4.432, 9.211], [2.94, 6.463, 9.43], [6.117, 2.021, 10.636], [2.113, 4.089, 10.573], [3.932, 2.417, 11.026], [7.076, 8.113, 11.444], [4.704, 4.364, 11.438], [1.205, 1.737, 11.792], [7.472, 3.694, 11.331], [3.091, 5.842, 11.666], [5.031, 7.728, 12.139], [0.592, 6.079, 12.123], [3.815, 2.11, 13.122], [7.298, 0.338, 13.575], [1.555, 1.669, 13.983], [4.525, 4.047, 14.373], [2.727, 7.946, 14.565], [7.108, 3.942, 14.578], [4.995, 8.356, 14.191], [0.726, 5.812, 14.252], [2.494, 4.703, 13.584], [5.235, 6.224, 14.707], [8.742, 6.002, 16.85], [6.936, 3.91, 16.603], [8.743, 10.046, 16.786], [6.88, 8.05, 16.784], [5.019, 6.037, 16.688], [10.606, 3.984, 16.765], [4.968, 10.056, 16.684], [10.495, 8.019, 16.626], [10.643, 6.02, 18.533], [8.704, 3.992, 18.564], [10.622, 10.036, 18.546], [8.736, 8.044, 18.576], [6.827, 6.009, 18.55], [5.021, 3.99, 18.492], [6.84, 10.065, 18.535], [4.953, 8.033, 18.51], [8.73, 6.01, 20.39], [6.857, 3.991, 20.39], [8.73, 10.049, 20.39], [6.857, 8.03, 20.39], [4.984, 6.01, 20.39], [10.603, 3.991, 20.39], [4.984, 10.049, 20.39], [10.603, 8.03, 20.39], [10.603, 6.01, 22.284], [8.73, 3.991, 22.284], [10.603, 10.049, 22.284], [8.73, 8.03, 22.284], [6.857, 6.01, 22.284], [4.984, 3.991, 22.284], [6.857, 10.049, 22.284], [4.984, 8.03, 22.284]]}, "structure_relaxed_by_DFT": {"cell_angstrom": [[7.492, 0.0, 0.0], [0.0, 8.078, 0.0], [0.0, 0.0, 27.784]], "elements": ["O", "O", "Bi", "Bi", "O", "O", "Bi", "Bi", "O", "O", "O", "O", "Bi", "Bi", "O", "O", "Bi", "Bi", "O", "O", "O", "O", "Bi", "Bi", "O", "O", "Bi", "Bi", "O", "O", "O", "O", "Bi", "Bi", "O", "O", "Bi", "Bi", "O", "O", "Rh", "Rh", "Rh", "Rh", "Rh", "Rh", "Rh", "Rh", "Rh", "Rh", "Rh", "Rh", "Rh", "Rh", "Rh", "Rh", "Rh", "Rh", "Rh", "Rh", "Rh", "Rh", "Rh", "Rh", "Rh", "Rh", "Rh", "Rh", "Rh", "Rh", "Rh", "Rh"], "positions_angstrom": [[3.703, 2.321, 5.659], [6.666, 3.661, 6.012], [1.277, 2.805, 5.5], [4.377, 0.269, 5.749], [2.112, 4.674, 5.866], [6.638, 0.761, 6.08], [4.543, 4.333, 5.652], [0.209, 6.964, 5.895], [2.162, 7.916, 6.366], [5.519, 6.319, 6.51], [1.11, 2.402, 7.571], [4.345, 0.461, 7.842], [6.369, 2.328, 7.797], [1.833, 4.733, 8.411], [0.348, 6.73, 7.961], [4.498, 4.21, 7.813], [2.276, 0.233, 8.463], [5.592, 5.94, 8.602], [7.208, 4.432, 9.211], [2.94, 6.463, 9.43], [6.142, 2.029, 10.568], [2.109, 4.082, 10.553], [3.953, 2.44, 10.952], [7.114, 8.096, 11.375], [4.727, 4.406, 11.237], [1.227, 1.714, 11.711], [7.474, 3.683, 11.31], [3.13, 5.845, 11.633], [5.062, 7.728, 12.046], [0.592, 6.086, 12.062], [3.872, 2.144, 13.036], [7.305, 0.352, 13.499], [1.551, 1.668, 13.918], [4.562, 4.055, 14.36], [2.754, 7.944, 14.413], [7.13, 3.924, 14.471], [4.995, 8.383, 14.1], [0.755, 5.785, 14.186], [2.489, 4.658, 13.499], [5.277, 6.261, 14.657], [8.764, 6.005, 16.761], [6.936, 3.876, 16.513], [8.743, 10.034, 16.71], [6.894, 8.033, 16.704], [5.008, 6.03, 16.616], [10.608, 3.97, 16.696], [4.98, 10.042, 16.61], [10.496, 8.002, 16.516], [10.653, 6.02, 18.451], [8.717, 3.98, 18.474], [10.63, 10.038, 18.468], [8.743, 8.044, 18.492], [6.837, 5.998, 18.451], [5.032, 3.973, 18.416], [6.854, 10.048, 18.462], [4.952, 8.04, 18.42], [8.736, 6.004, 20.304], [6.863, 3.984, 20.304], [8.736, 10.043, 20.304], [6.863, 8.024, 20.304], [4.99, 6.004, 20.304], [10.609, 3.984, 20.304], [4.99, 10.043, 20.304], [10.609, 8.024, 20.304], [10.608, 6.004, 22.198], [8.736, 3.984, 22.198], [10.608, 10.043, 22.198], [8.736, 8.024, 22.198], [6.863, 6.004, 22.198], [4.99, 3.984, 22.198], [6.863, 10.043, 22.198], [4.99, 8.024, 22.198]]}, "notes_on_the_results": {"warnings": ["The ceramic's top, from which the height is taken, is at its highest O, and 0.58 Å above the bare face's. Of the atoms in its outer 1 Å, 4 of 6 O have risen by 0.11 to 0.81 Å and 4 of 4 Bi have risen by 0.11 to 0.37 Å. The rest have kept their heights within 0.1 Å.", "The ceramic itself would cleave for less than the work of adhesion, at 1.16 J/m²."]}, "run_times": ["search of a film's placings with PET-MAD (72 atoms): 94 s on 16 vCPUs (AMD EPYC).", "r²SCAN+rVV10 relaxation of a slab, 5 runs (32 to 72 atoms): 61 to 946 s each on 16 vCPUs (AMD EPYC, Intel Xeon).", "r²SCAN+rVV10 levels of a slab (72 atoms): 59 s on 16 vCPUs (AMD EPYC)."]}